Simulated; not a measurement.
{"property": "capture of carriers at a defect's level", "host": "wurtzite GaN", "formula": "GaN", "space_group": "P6_3mc", "defect": "Cd on a site of Ga next to Li on a site of Ga", "symbol": "Cd_Ga–Li_Ga", "level": "(0/-1)", "method": "Every value is calculated by DFT, and not measured, in our plane-wave PAW DFT code. Each is under its method's name: the screened hybrid HSE06; DD-r²SCAN, which is r²SCAN with a share of 1/ε∞ = 0.184 of unscreened exact exchange; the middle-range hybrid HISS; or plain r²SCAN, whose gap is too narrow. The cell has 156 sites, on r²SCAN's lattice, with one mean-value k-point and smooth cutoffs centred on 480 eV (HSE06 and HISS) and 510 eV (DD-r²SCAN and r²SCAN). Each charge's start came from a search of many sites, shapes and spins in r²SCAN and HSE06, on an earlier build. HSE06 relaxed those starts. To find two states that a downhill path joins, one charge's structure is then given the other charge and relaxed. Each method relaxed both states at those spins, and followed each along the line through the minima, with closed shells kept unpolarised. Lower electronic states were searched for at both minima's structures, and not at the other points. The points take a looser SCF tolerance than the default, which moved a test's energy by under 0.2 meV. Where the carrier leaves its orbital on the defect, the difference of the two curves is extended as a straight line. Levels have Kumagai and Oba's correction (Phys. Rev. B 89, 195205), and count from that method's own band edges. The ions beyond the cell are added, as a second vibration that a point charge displaces, to the relaxation energies, Huang–Rhys factors, light, barriers and cross-sections. Cross-sections follow Alkauskas, Yan and Van de Walle (Phys. Rev. B 90, 075202), on each method's anharmonic curves. All take HSE06's electron–phonon coupling with the bands within 26 meV of the edge, uncorrected for the cell's charge, and a point charge's Sommerfeld factor at HSE06's harmonic mean mass. That analysis is by our own code. There is no spin–orbit coupling, dispersion term, vibrational entropy or narrowing of the gap by vibrations.", "lab_check": {"result": "This kind missed most of the marks that were set before it was compared with measurements. Only its levels passed. The figures are HSE06's, mostly for Si, Ge and GaN, and no gate oxide or silicon nitride was checked.", "levels": "Passed in HSE06 and DD-r²SCAN, and missed in the other two. 55 of 57 were found, and missed by 0.13 eV on average (10% of the gap), and by up to 0.67. DD-r²SCAN's missed by 0.13, HISS's by 0.18 and r²SCAN's by 0.28. Differences within a host missed by 0.14 eV, which is 90% of their mean size, though those over 0.2 eV had the right sign in 93% of pairs. The only three in oxides (Ga₂O₃ and ZnO) were all about 0.4 eV too shallow (34 to 71% of their depth). HSE06's gaps of GaN and AlN are 8% too narrow, and the other hybrids' 5 to 16% too wide. Oxides' gaps may be further off.", "relaxation_energies": "Missed. 20 were too large by 0.17 eV on average (53% of the measured mean), as an offset and not a factor, and the other hybrids' were larger still. In GaN about 0.07 eV of that comes from how the measured ones are defined. Changes within a host were good to 28%, and those over 0.1 eV had the right sign in 96% of pairs. Ten phonon energies were 37% too low, largely as they leave out the ions beyond the cell.", "light": "Missed. All 16 energies were too low, by 0.45 eV on average (17%; DD-r²SCAN's missed by 12% and HISS's by 11%) and by up to 1.3 in ZnO, though changes over 0.2 eV within a host all had the right sign. Ten widths in GaN were within 11% on average, but their order was unreliable.", "cross_sections": "Missed badly. 30 of 44 got a value. The 16 that release under three times their relaxation energy were off by a median factor of 10, and by up to 10⁵. The other 14 were off by a median factor of about 6,000, and by up to 10¹⁰ or more, nearly all too low, as were all 7 at attractive centres.", "barriers": "Missed. The cross-sections' own had a value for only 11, which missed by 0.02 eV on average, or as much as their size. Of the 16 classical barriers on the curves, 8 were under 0.1 eV, and the rest were 0.12 to 2.3 eV. So a high barrier or a small cross-section here doesn't show that the real capture is slow."}, "known_error": "A random sample, of 69 levels of 25 defects, was repeated in HSE06 in a cell about twice as large, at one k-point. In gaps over 2 eV the levels moved by 0.3% of the gap on average, the relaxation energies by 1.5% of their mean and the barriers by 5% of theirs. In narrower gaps those were 1.3%, 7% and 27%, the last mostly in a few cases. Cross-sections typically moved under twofold, but at worst by over 10⁵ (in Ge). By the later, fuller set of those repeats, about one in nine distances between the minima, and one in seven Huang–Rhys factors, moved by 10% or more. Searching 26 crossings in all coordinates changed their barriers by about 20% of their mean, and lowered 5 by over 0.1 eV. In a small cell, VASP's HSE06 repeated 172 sums of the two relaxation energies to 0.3% of their mean in the wider gaps, and to 0.5% in the narrower. In one more it ended in another electronic state, and was 55% higher. A barrier that rests on an extended curve is rough. Searching 61 defects again, with three times the random moves, found a lower state at 7 of their 183 stable charges (4%).", "definitions": "Q is the mass-weighted distance along the straight line from the higher charge's minimum (x = 0) to the lower's (x = 1). A charge's relaxation energy is its energy at the other's structure above its own minimum. Its phonon energy is from the cell's curvature along Q about that minimum, and its Huang–Rhys factor counts the phonons in its relaxation. A barrier on the curves is the least classical energy at which the two states meet, with the carrier at its band's edge. Tunnelling or a crossing off the line can make a real activation energy far lower, and a repulsive centre's field adds to it. Marcus's is (released − λ)²/4λ, for the mean relaxation energy λ, where the two are within twofold. A capture is inverted if it releases more than the final charge's relaxation energy. Light's energies are vertical ones, between the level and that band's edge. They're given where they lie in the gap and both charges keep the carrier on the defect, and don't show that it glows. A width is at half height, for a Gaussian. It takes one vibration along the line for all those in the cell, and so is narrower than they would give wherever soft and stiff ones both take part. A cross-section is for direct capture by many phonons alone, into one final structure, and is the coefficient over √(3kT/m), with the density-of-states mass. It leaves out capture through excited or hydrogen-like states, other vibrations, Auger capture and light, so a real one can be far larger. The carrier is taken to be in its band, though many oxides trap holes by themselves. A host's atom between the sites, with an empty site beside it, has sometimes just swung aside by about 1 Å, with its bonds whole. A small v is a vacancy.", "notes_with_values_in_HSE06_unless_they_name_another_method": ["Some of these results are doubtful; see the notes after them."], "band_gap_eV": {"HSE06": 3.21, "DD-r²SCAN": 3.69, "HISS": 4.06, "r²SCAN": 2.36}, "level_above_valence_band_eV": {"HSE06": 2.75, "DD-r²SCAN": 2.94, "HISS": 3.22, "r²SCAN": 2.13}, "distance_between_the_minima_u½Å": {"HSE06": 3.36, "DD-r²SCAN": 3.34, "HISS": 3.31, "r²SCAN": 3.31}, "longest_move_of_an_atom_Å": {"HSE06": 0.32, "DD-r²SCAN": 0.32, "HISS": 0.32, "r²SCAN": 0.32}, "part_of_each_relaxation_energy_from_ions_beyond_the_cell_eV": 0.14, "states": [{"charge": 0, "net_spin_μB": 1, "structure_in_HSE06": "One Cd lies on a 4-fold site of Ga, with 3 N at 2.14 to 2.16 Å. One Li lies 0.34 Å from a 4-fold site of Ga, with 4 N at 1.89 to 2.02 Å. A 4-fold site of N is empty, 1.01 Å from the N, 4.86 Å from the Cd and 2.16 Å from the Li.", "relaxation_energy_eV": {"HSE06": 1.0, "DD-r²SCAN": 1.03, "HISS": 1.1, "r²SCAN": 0.93}, "phonon_energy_meV": {"HSE06": 25, "DD-r²SCAN": 25, "HISS": 27, "r²SCAN": 24}, "Huang_Rhys_factor": {"HSE06": 36.0, "DD-r²SCAN": 36.0, "HISS": 38.0, "r²SCAN": 34.0}}, {"charge": -1, "net_spin_μB": 2, "structure_in_HSE06": "One N lies between the sites, with 1 N at 1.36 Å, 1 Li at 1.94 Å and 2 Ga at 2.03 Å. One Cd lies on a 4-fold site of Ga, with 4 N at 2.15 to 2.69 Å. One Li lies 0.35 Å from a 4-fold site of Ga, with 4 N at 1.89 to 2.10 Å. A 4-fold site of N is empty, 1.18 Å from the N, 4.80 Å from the Cd and 2.15 Å from the Li.", "relaxation_is_a_rough_one_from_an_extended_curve_in": "r²SCAN", "relaxation_energy_eV": {"HSE06": 0.98, "DD-r²SCAN": 1.05, "HISS": 1.13, "r²SCAN": 0.92}, "phonon_energy_meV": {"HSE06": 27, "DD-r²SCAN": 28, "HISS": 29, "r²SCAN": 26}, "Huang_Rhys_factor": {"HSE06": 33.0, "DD-r²SCAN": 34.0, "HISS": 36.0, "r²SCAN": 31.0}}], "electron_capture": {"reaction": "Cd_Ga–Li_Ga(0) + e⁻ → Cd_Ga–Li_Ga(-1)", "centre": "neutral", "energy_released_eV": {"HSE06": 0.46, "DD-r²SCAN": 0.75, "HISS": 0.83, "r²SCAN": 0.24}, "barrier_on_the_curves_eV": {"HSE06": 0.08, "DD-r²SCAN": 0.02, "HISS": 0.02}, "Marcus's_barrier_eV": {"HSE06": 0.07, "DD-r²SCAN": 0.02, "HISS": 0.02, "r²SCAN": 0.13}, "absorbed_light_that_frees_the_carrier_eV": {"HSE06": 1.46, "DD-r²SCAN": 1.78, "HISS": 1.93, "r²SCAN": 1.16}, "direct_multiphonon_cross_section_at_300_K_cm²": {"HSE06": 4e-15, "DD-r²SCAN": 4e-14, "HISS": 4.3e-14, "r²SCAN": 3.9e-16}, "its_range_among_the_hybrids_in_decades": 1.0, "in_HSE06": {"coupling_eV_per_u½Å": 0.098, "coupling_taken_at": "Cd_Ga–Li_Ga(-1)", "Sommerfeld_factor_at_300_K": 1.0, "coefficient_at_300_K_cm³_per_s": 1e-07, "cross_section_cm²": {"150 K": 1.3e-15, "450 K": 6.1e-15}, "its_activation_energy_near_300_K_eV": 0.03}}, "hole_capture": {"reaction": "Cd_Ga–Li_Ga(-1) + h⁺ → Cd_Ga–Li_Ga(0)", "centre": "attractive", "energy_released_eV": {"HSE06": 2.75, "DD-r²SCAN": 2.94, "HISS": 3.22, "r²SCAN": 2.13}, "barrier_rests_on_an_extended_curve_in": "HSE06, DD-r²SCAN and HISS", "Marcus's_barrier_eV": {"HSE06": 0.78, "DD-r²SCAN": 0.87, "HISS": 1.0, "r²SCAN": 0.39}, "emitted_light_eV": {"HSE06": 1.75, "DD-r²SCAN": 1.91, "HISS": 2.13, "r²SCAN": 1.2}, "its_width_at_0_K_eV": {"HSE06": 0.43, "DD-r²SCAN": 0.44, "HISS": 0.45, "r²SCAN": 0.41}, "doubts_on_the_cross_section": "An attractive centre often captures much faster through its hydrogen-like states.", "direct_multiphonon_cross_section_at_300_K_cm²": {"HSE06": 2.7e-23, "DD-r²SCAN": 1.1e-24, "HISS": "under 1e-24", "r²SCAN": 3.8e-19}, "in_HSE06": {"coupling_eV_per_u½Å": 0.011, "coupling_taken_at": "Cd_Ga–Li_Ga(0)", "Sommerfeld_factor_at_300_K": 12.0, "coefficient_at_300_K_cm³_per_s": 2.7e-16, "cross_section_cm²": {"150 K": 1.6e-24, "450 K": 4.6e-22}, "its_activation_energy_near_300_K_eV": 0.16}}, "agreement_between_methods": {"the_level_lies": {"in the gap's upper half": "HSE06, DD-r²SCAN, HISS and r²SCAN"}, "the_lower_barrier_on_the_curves_is": {"the electron's": "HSE06, DD-r²SCAN, HISS and r²SCAN"}, "the_electron's_capture_is": {"not inverted": "HSE06, DD-r²SCAN, HISS and r²SCAN"}, "the_hole's_capture_is": {"inverted": "HSE06, DD-r²SCAN, HISS and r²SCAN"}, "range_of_λ_among_the_hybrids_as_percent_of_its_mean": 11}, "atoms_in_HSE06": {"orbital_that_takes_the_carrier": "By Löwdin's projections at x = 0.5 and one k-point, which can make like atoms differ, it has 39% on Ga3 (mostly p), 6% on N8 (mostly p), 6% on N1 (mostly s), 6% on Ga1 (mostly p) and 5% on N9 (mostly p), and 10% on the half of the atoms that is furthest from the defect.", "bonds_and_near_distances_that_change_most_Å_from_0_to_-1": ["N2–Cd1 2.902 → 2.687", "N1–Ga3 3.30 → 3.13", "N10–Ga3 1.865 → 1.954", "Ga3–N9 1.872 → 1.958", "N2–Li1 2.019 → 2.100", "N8–Ga3 1.874 → 1.948", "N1–Li1 2.005 → 1.938"], "columns": "atom | place at x = 0, in Å from the defect's middle | move to x = 1, in Å | moments at x = 0 and 1, in μB | Bader charges likewise", "nearest_atoms": ["Cd1 | 2.91 0.49 0.34 | -0.06 -0.03 -0.02 | 0.02 0.03 | 1.00 1.01", "N1 | -0.89 -0.80 -0.56 | 0.18 0.01 0.01 | 0.38 0.48 | -0.92 -0.88", "Li1 | -0.22 0.75 0.52 | -0.02 0.01 0.01 | 0.03 0.04 | 0.86 0.86", "N2 | 0.48 -0.80 -0.56 | 0.18 0.01 0.00 | 0.37 0.35 | -0.92 -0.95", "N3 | -0.21 2.42 -0.35 | 0.00 0.01 0.00 | 0.00 0.01 | -1.76 -1.76", "N4 | -0.22 0.48 2.40 | -0.01 0.00 0.01 | 0.01 0.01 | -1.75 -1.76", "Ga1 | -1.69 -2.40 0.35 | -0.01 0.09 0.00 | 0.02 0.09 | 1.66 1.61", "Ga2 | -1.69 -0.44 -2.37 | 0.00 0.03 0.09 | 0.02 0.08 | 1.67 1.62", "N5 | 2.94 2.50 -0.39 | 0.00 -0.01 0.00 | 0.00 0.01 | -1.64 -1.65", "N6 | 2.94 0.44 2.48 | -0.01 0.00 -0.01 | 0.01 0.01 | -1.64 -1.64", "N7 | 4.67 -0.54 -0.36 | -0.01 0.00 0.00 | 0.00 0.00 | -1.64 -1.65", "Ga3 | -3.67 0.66 0.45 | 0.23 -0.19 -0.12 | 0.01 0.37 | 1.59 1.19", "N8 | -4.98 -0.46 -0.31 | -0.06 0.00 0.00 | 0.00 0.07 | -1.67 -1.68", "N9 | -3.40 0.47 2.30 | -0.01 0.00 0.00 | 0.00 0.06 | -1.67 -1.68", "N10 | -3.38 2.33 -0.31 | -0.01 -0.02 0.01 | 0.00 0.05 | -1.67 -1.68"]}, "curves_in_HSE06": {"columns": "x | Q in u½Å | the cell's energy in eV above its own minimum, of Cd_Ga–Li_Ga(0) | of Cd_Ga–Li_Ga(-1). Brackets mark a point that the curve leaves out, as one charge's electrons are changing their state there or before it, and a dash one that wasn't obtained.", "points": ["-1.83 | -6.13 | 2.596 | –", "-1.33 | -4.45 | 1.393 | –", "-0.86 | -2.87 | 0.592 | –", "-0.41 | -1.36 | 0.136 | (1.153)", "0.00 | 0.00 | 0.000 | 0.841", "0.25 | 0.84 | 0.053 | 0.511", "0.50 | 1.68 | 0.214 | 0.237", "0.75 | 2.52 | 0.484 | 0.061", "1.00 | 3.36 | 0.860 | 0.000", "1.38 | 4.63 | 1.627 | 0.146", "1.77 | 5.94 | 2.615 | 0.599", "2.18 | 7.31 | (3.756) | 1.389", "2.63 | 8.81 | – | 2.576"]}, "host_crystal": {"primitive_cell_Å": ["3.1839 0.0000 0.0000", "-1.5920 2.7574 0.0000", "0.0000 0.0000 5.1846"], "supercell_matrix": [[3, -1, 1], [-2, -3, 2], [1, -2, -2]], "nearest_image_Å": 12.6, "means_over_directions_in_r²SCAN": {"optical_permittivity": 5.43, "static_permittivity": 9.95, "mean_longitudinal_optical_phonon_meV": 91}, "masses_of_one_band_and_valley_in_HSE06": {"electron": {"density_of_states": 0.2, "harmonic_mean": 0.2}, "hole": {"density_of_states": 1.4, "harmonic_mean": 0.51}}}, "notes_on_the_results": {"notes_with_values_in_HSE06_unless_they_name_another_method": ["This Cd_Ga–Li_Ga(-1) lies 1.52 eV above the lowest that was found at that charge, and so is metastable. The level between the two charges' lowest states is at 1.24 eV from the valence band's edge.", "Cd_Ga–Li_Ga(-1) is never the lowest charge (a negative U), by at least 0.12 eV: 0 and -2 are equal at 1.12 eV from the valence band's edge.", "At the other charge's structure Cd_Ga–Li_Ga(-1) has a lower electronic state than the one whose values are given: by 1.04 eV in HSE06 (net spin 0 μB) and 1.12 eV in HISS (net spin 0 μB)."]}, "run_times": ["HSE06 relaxation and search for lower electronic states in our DFT code, 4 runs (156 atoms): 24 to 52 s each on one H100.", "HSE06 in our DFT code: both charges' relaxations, the points of both curves, and the searches for lower electronic states (156 atoms): 233 s on one H100.", "HSE06 relaxation of the perfect supercell, and band edges in the primitive cell, in our DFT code (156 atoms): 19 s on one H200.", "HSE06 electron–phonon couplings with the band edges in our DFT code (156 atoms): 151 s on one H100.", "DD-r²SCAN in our DFT code: both charges' relaxations, the points of both curves, and the searches for lower electronic states (156 atoms): 246 s on one H100.", "DD-r²SCAN relaxation of the perfect supercell, and band edges in the primitive cell, in our DFT code (156 atoms): 17 s on one H200.", "HISS in our DFT code: both charges' relaxations, the points of both curves, and the searches for lower electronic states (156 atoms): 277 s on one H100.", "HISS relaxation of the perfect supercell, and band edges in the primitive cell, in our DFT code (156 atoms): 28 s on one H200.", "r²SCAN in our DFT code: both charges' relaxations, the points of both curves, and the searches for lower electronic states (156 atoms): 1,089 s on 32 vCPUs (AMD EPYC 9755).", "r²SCAN relaxation of the perfect supercell, and band edges in the primitive cell, in our DFT code (156 atoms): 12 s on one H200."]}